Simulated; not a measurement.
{"formula": "SiO2", "space_group": "Ia-3d", "property": "spin–orbit splittings at the band edges", "method": {"name": "r²SCAN with spin–orbit coupling", "program": "dft", "known_error": "In our tests on 11 semiconductors with no atom heavier than tellurium, r²SCAN's split-off energies were typically 5% under the measured ones (in Carrier and Wei, arXiv:cond-mat/0403409), while its gaps are usually too narrow, and its spin splittings have had only one test against measurement (Sakano et al., arXiv:1205.3005)."}, "notes": ["The bands, and so the gap, were made self-consistent with spin–orbit coupling, with no atom moved.", "The crystal has an inversion, which with time reversal keeps every level twofold, so no band's spins are split.", "Coordinates of k are in the reciprocal axes of the conventional cell.", "The remaining notes are on the crystal's structure and ground state.", "The gap in r²SCAN is typically 20 to 30% too narrow, by our tests."], "caution": "The crystal's structure or ground state is in some doubt; see the notes after the results.", "structure": {"cell": {"a": 10.13}, "sites": [["Si", "24d", 0.375, 0, 0.25], ["O", "48g", 0.125, 0.2821, 0.9679]], "relaxed_in": "r²SCAN", "starting_structure": "a calculated one from the Open Quantum Materials Database"}, "values": {"r²SCAN_gap_without_the_coupling_eV": 6.39, "r²SCAN_gap_with_the_coupling_eV": 6.39, "valence_top_at": "near k = (0.62, 0.37, 0.33)", "conduction_bottom_at": "Γ", "valence_spin_splitting_meV": 0, "valence_spin_splitting_coefficient_α_eV_Å": 0, "conduction_spin_splitting_meV": 0, "conduction_spin_splitting_coefficient_α_eV_Å": 0}, "measured": ["Measured on SiO2 (phase not stated): band gap 9.0 eV (300 K).", "Measured on SiO2 (amorphous, fused silica): band gap 9.0 eV (298 K).", "Measured on SiO2 (hexagonal, P3121): band gap 8.9 eV (direct)."], "ground_state": {"method": "r²SCAN", "program": "dft", "energy_above_hull_meV_per_atom": 14, "magnetic_order": "none"}, "notes_on_the_results": {"notes": ["Without the coupling, neither edge is a threefold level that lies clear of the other bands, so no split-off energy is given.", "The remaining notes are on the crystal's structure and ground state.", "The crystal lies 14 meV per atom above another structure of this formula, a measured one (COD 9005017) in space group P3_221."]}, "run_times": {"this_property": ["r²SCAN+SOC single point with band energies (36 atoms, 3×3×3 k-mesh, with a search for the band edges over many further k-points): 20 s on 16 vCPUs (Intel Xeon)."]}}